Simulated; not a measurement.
{"formula": "Rb2PdMoS4", "space_group": "Fddd", "property": "electric field gradients and quadrupole couplings", "method": {"name": "r²SCAN+rVV10", "program": "dft", "known_error": "In our tests on 74 crystals, 83 quadrupole couplings of various elements lay typically 10% from the measured ones, and within 25% four times in five, though small ones can be far off."}, "notes": ["The gradients are for atoms at rest. Vzz is the tensor's principal value of largest size. A coupling is the size of eQVzz/h, for the isotope's tabulated quadrupole moment Q (Stone, IAEA, INDC(NDS)-0833, 2021)."], "caution": "The crystal's structure or ground state is in some doubt; see the notes after the results.", "structure": {"origin_choice": 2, "cell": {"a": 5.571, "b": 13.286, "c": 23.217}, "sites": [["Rb", "16g", 0.125, 0.125, 0.3016], ["Pd", "8a", 0.125, 0.125, 0.125], ["Mo", "8b", 0.125, 0.125, 0.625], ["S", "32h", 0.0999, 0.275, 0.8194]], "relaxed_in": "r²SCAN+rVV10", "starting_structure": "a calculated one from the Alexandria database"}, "values": {"sites": {"Rb": {"Vzz_1e21_V_per_m2": -3.49, "asymmetry": 0.66, "Vzz_axis": "towards a neighbouring S", "isotope": "87Rb", "quadrupole_coupling_size_MHz": 11.3, "highest_NQR_line_MHz": 6.04}, "Pd": {"Vzz_1e21_V_per_m2": null}, "Mo": {"Vzz_1e21_V_per_m2": -8.65, "asymmetry": 0.09, "isotope": "95Mo", "quadrupole_coupling_size_MHz": 4.6, "highest_NQR_line_MHz": 1.38}, "S": {"Vzz_1e21_V_per_m2": -4.42, "asymmetry": 0.61, "isotope": "33S", "quadrupole_coupling_size_MHz": 7.42, "highest_NQR_line_MHz": 3.93}}}, "ground_state": {"method": "r²SCAN+rVV10", "program": "dft", "energy_above_hull_meV_per_atom": 24, "magnetic_order": "none"}, "notes_on_the_results": {"notes": ["In 10²¹ V/m², Vzz comes out as −6.17 (asymmetry 0.01) at Pd. That isn't given as a value, since it's what is left of large parts that cancel, on which our codes have disagreed.", "The remaining notes are on the crystal's structure and ground state.", "At its size, the gap in r²SCAN+rVV10 is typically 20 to 40% too narrow, by our tests, and can be under half the real one."]}, "run_times": {"this_property": ["r²SCAN+rVV10 single point with electric field gradients (16 atoms, 120 k-points): 21 s on 16 vCPUs (Intel Xeon)."]}}